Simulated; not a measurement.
{"formula": "Ba2YNpS6", "space_group": "P2_1/c", "property": "relaxed structure and formation energy", "method": {"name": "r²SCAN+rVV10", "program": "dft", "known_error": "On compounds of Pa to Cm in our tests, with or without rVV10, it missed over 50 measured formation enthalpies by 0.07 to 0.08 eV per atom and 147 volumes by 2.2% on average."}, "notes": ["A learned potential took the relaxation's first steps, and DFT finished it. No distortion of lower symmetry was looked for, except any that an order of spins or orbitals brings, so the crystal may be unstable against one.", "The values with spin–orbit coupling rest on a further run, with no atom moved and the spins started along c. All the others leave it out. With Pa to Cm we haven't tested the coupling's effect on the formation energy against measurement, and it can differ much between functionals and between programs.", "The hull is built from a list of measured and predicted phases of these elements, in the same method. Most of those were relaxed by a learned potential and then loosely by DFT, which in a few left the potential's cell as it was.", "In our tests the cohesive energies of 22 transition metals missed by 0.4 eV per atom on average, and a compound carries its elements' errors in proportion.", "In our tests the cohesive energies of Th to Cm missed by up to 1 eV per atom.", "A label such as S1 counts that element's sites, in the structure's order.", "The formation energy is relative to bcc Ba, hcp Y (ferromagnetic in r²SCAN+rVV10, unlike the real metal; the moments lower that metal by about 40 meV per Y atom), α-Np and orthorhombic S₈.", "Our list of phases has no other structure of this formula, so none was compared.", "A partly filled 5f shell has several states in r²SCAN, and a calculation can end in one that is up to 0.1 eV per atom above the lowest, with another gap and another ranking of the magnetic orders.", "The moments on neptunium are the spins alone, without the orbital moment, which opposes the spin and is usually as large or larger. The real moments on neptunium, and their order, may be quite different, or they may vanish.", "Neptunium has no stable isotope, so this crystal is radioactive.", "r²SCAN+rVV10 can choose the wrong magnetic order, or give one to a crystal that really has none."], "structure": {"cell": {"a": 7.124, "b": 7.414, "c": 12.494, "beta": 124.72}, "sites": [["Ba", "4e", 0.2665, 0.0625, 0.7496], ["Y", "2a", 0, 0, 0], ["Np", "2d", 0.5, 0, 0.5], ["S", "4e", 0.1723, 0.0157, 0.2549], ["S", "4e", 0.2473, 0.6976, 0.0415], ["S", "4e", 0.349, 0.2072, 0.0439]], "relaxed_in": "r²SCAN+rVV10", "before_relaxation": {"source": "a calculated one from the Alexandria database", "space_group": "P2_1/c", "cell": {"a": 7.208, "b": 7.453, "c": 12.595, "beta": 124.86}, "sites": [["Ba", "4e", 0.2651, 0.0589, 0.7496], ["Y", "2a", 0, 0, 0], ["Np", "2d", 0.5, 0, 0.5], ["S", "4e", 0.1748, 0.0181, 0.2556], ["S", "4e", 0.2527, 0.7003, 0.0422], ["S", "4e", 0.3449, 0.2115, 0.0435]]}}, "values": {"formation_energy_eV_per_atom": -2.161, "energy_above_hull_meV_per_atom": 52, "cohesive_energy_eV_per_atom": 5.38, "band_gap_eV": 0.78, "gap_is_direct": false, "least_direct_gap_eV": 0.88, "density_g_per_cm3": 4.86, "volume_Å3_per_atom": 27.12, "magnetic_order": "antiferromagnetic", "kind_of_order_is_decided_in_this_method": true, "net_moment_μB_per_formula_unit": 0.0, "formation_energy_with_spin_orbit_eV_per_atom": -2.17, "band_gap_with_spin_orbit_eV": 0.71, "dimensions_of_bonding": 3, "is_polar": false, "nearest_neighbours_Å": {"Np–S": 2.59, "Y–S": 2.69, "Ba–S": 3.15}, "neighbours": {"Ba": "8 S at 3.15 to 3.54 Å [1 more S at 4.07 Å]", "Y": "6 S (2 at 2.69, 2 at 2.70 and 2 at 2.71 Å) [YS₆ octahedron]", "Np": "6 S (4 at 2.59 and 2 at 2.62 Å) [NpS₆ octahedron]", "S1": "1 Np at 2.59 Å, 1 Y at 2.69 Å and 2 Ba at 3.15 and 3.21 Å", "S2": "1 Np at 2.59 Å, 1 Y at 2.71 Å and 3 Ba (1 at 3.18, 1 at 3.42 and 1 at 3.53 Å)", "S3": "1 Np at 2.62 Å, 1 Y at 2.70 Å and 3 Ba (1 at 3.18, 1 at 3.40 and 1 at 3.54 Å)"}, "lowest_mixture_of_other_formulas": [{"formula": "BaNpS3", "space_group": "Pnma", "share_of_atoms": 0.458, "formation_energy_eV_per_atom": -2.157, "structure_is_by_analogy": true}, {"formula": "BaY2S4", "space_group": "Pnma", "share_of_atoms": 0.35, "formation_energy_eV_per_atom": -2.511, "structure_is_from": "the Materials Project"}, {"formula": "BaS3", "space_group": "P-42_1m", "share_of_atoms": 0.1, "formation_energy_eV_per_atom": -1.321, "structure_is_from": "the Materials Project"}, {"formula": "Ba4NpS6", "space_group": "R-3c", "share_of_atoms": 0.092, "formation_energy_eV_per_atom": -2.325, "structure_is_by_analogy": true}], "energy_above_that_mixture_meV_per_atom": 52}, "notes_on_the_results": {"notes": ["Through its 8 S, Ba shares faces with 1 Y and 1 Np, edges with 4 Ba, 2 Y and 2 Np, and corners with 6 Ba, 1 Y and 1 Np. Through its 6 S, Y shares faces with 2 Ba, edges with 4 Ba, and corners with 2 Ba and 6 Np. Through its 6 S, Np shares faces with 2 Ba, edges with 4 Ba, and corners with 2 Ba and 6 Y.", "Its gap is called direct or indirect in the zone of the magnetic cell, which is twice as large as the crystal's primitive cell and folds its bands. r²SCAN puts the filled 5f levels of neptunium too high and the empty ones too low, so the real gap may be much wider than r²SCAN's."]}, "run_times": {"relaxation_and_ground_state": ["The learned potential PET-OMat, first guess at the structure, which DFT may not use (20 atoms): 7 s on 4 vCPUs (AMD EPYC).", "r²SCAN+rVV10 single point, 16 runs: from 7 s (20 atoms, 36 k-points, light settings) to 20 min (40 atoms, 48 k-points, spin-polarised) on 16 vCPUs, summing to 54 min.", "r²SCAN+rVV10 single point (40 atoms, 48 k-points, spin-polarised): 15 min on 32 vCPUs (Intel Xeon).", "r²SCAN+rVV10 relaxation, 4 runs (spin-polarised): from 3.1 min (20 atoms, 36 k-points, 5 steps) to 19 min (40 atoms, 16 k-points, 6 steps) on 16 vCPUs (Intel Xeon), summing to 50 min.", "r²SCAN+rVV10 single point with band energies, 4 runs (40 atoms, spin-polarised): from 3.9 min (12 k-points, bands at 12 k-points) to 30 min (48 k-points, bands at 37 k-points) on 16 vCPUs, summing to 77 min.", "r²SCAN+rVV10+SOC single point with band energies (40 atoms, 12 k-points, bands at 12 k-points): 58 min on 16 vCPUs (Intel Xeon).", "Together these used 72 vCPU-hours."]}}